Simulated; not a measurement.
{"material": "amorphous SiO₂/largely crystalline HfO₂ with an oxide layer of 50% Be and 50% Ra", "family": "dipole layers between amorphous silica and largely crystalline hafnia", "design": {"dopant": "Ra", "codopant": "Be", "share": 50}, "added_cations_1e14_per_cm2": {"Be": 3.63, "Ra": 3.63}, "method": "Learned potentials made this structure. NEP89 quenched the two films, and PET-MAD relaxed them, and then, with every mass set to 25 u, melted the middle of the stack at 5000 K, held it at 3200 K for 4.5 ps, cooled it to 1400 K in 9 ps and then to 100 K, and relaxed it. r²SCAN at 500 eV (PAW, Γ point, dipole correction) then relaxed it for up to 12 steps, towards 0.12 eV/Å. Atoms tagged 0 stayed where the potentials put them, and those tagged 2 moved as one body. The undoped stacks' and crystalline oxides' values were calculated beforehand in the DFT code, with the same PAW files. A threshold shift is the vacuum step of a blank, which is the same stack with a layer of HfO₂, less this stack's.", "check_against_measurements": "This method missed its check: for six elements, differences between mean shifts were 0.32 V off, where 0.25 was allowed and predicting no change gives 0.44. That supports a large change's direction, and not its size. The other quantities are unchecked. No measured shift was compared for Be. No measured shift was compared for Ra.", "limits": "There is no silicon channel, gate metal or fixed charge, and the layer was put at the interface by hand. The potentials have no explicit long-range electrostatics. PET-MAD's energies favour large dipoles more than r²SCAN's do, so it probably exaggerates differences between layers. The slab's free faces can set its gap. The melt's height is fixed by an assumed volume for each oxide, which the added thickness mostly repeats.", "note": "This is one small glass. Its step scatters from glass to glass by 0.6 to 1.2 V, depending on the layer, so only the mean of many is a prediction. A state's shares are as the DFT code divides it among the atoms, and another division would give other shares.", "zero_of_the_shifts": "The blank only adds HfO₂ to HfO₂, which should shift nothing, yet its vacuum step lies 0.26 ± 0.05 V from that of the stack with no layer, for an unknown cause. So the zero of these shifts is unsure by about that much, and those from the blank were mostly more negative than the measured ones.", "threshold_shift_of_all_cells_V": {"mean": -0.628, "standard_error": 0.077, "cells": 128, "mean_from_the_stack_with_no_layer": -0.363}, "r2SCAN": {"vacuum_step_hafnia_less_silica_eV": -2.948, "slab_gap_eV": 3.427, "highest_filled_state_shares": {"O": 0.95, "Si": 0.02, "Hf": 0.0, "Ra": 0.02, "Be": 0.01}, "lowest_empty_state_shares": {"O": 0.4, "Si": 0.0, "Hf": 0.6, "Ra": 0.0, "Be": 0.0}, "threshold_shift_V": 1.123, "largest_force_left_eV_per_angstrom": 0.064, "dopants": {"Be": {"effective_coordination_number": 2.95, "oxygen_bond_angstrom": 1.542, "share_of_its_oxygens_on_Si": 0.75, "share_of_its_oxygens_on_Hf": 0.25}, "Ra": {"effective_coordination_number": 5.22, "oxygen_bond_angstrom": 2.812, "share_of_its_oxygens_on_Si": 0.74, "share_of_its_oxygens_on_Hf": 0.32}}, "Si_O_Si_bridges": 41, "oxygens_on_one_Si": 14, "O_O_bonds": 0}, "structure_from_the_learned_potentials": {"cell_angstrom": [10.5, 10.5, 29.0], "elements": "O Si O O O O O O Si Si O O O Si O O O Si O O Si O O O Si Si O Si Si Si Si O O O O O O Si Si O Si O Si O O O O O Si Si O O O Si O O O Si O O Si O Si O O Si Si O O O O O Hf O O O Hf O O O O O O O O O Hf O Hf O O O O O O O Hf O O O O O Hf O Hf O O O Hf O Hf Hf Hf O O O Hf O Hf Hf O O O Hf Hf O Hf O Hf O O Hf O O O Hf O Hf Hf Hf O Hf O O Ra Ra O Be Ra O O Ra Be Be O O O O O Be", "tags": "1100001100011111010100011011000110001000100101011100010010010101011010002121112222112222121221221112211112122222121211112112212221221111121221111111111111111111", "positions_angstrom": [[9.523, 3.888, 12.273], [0.736, 1.218, 9.421], [7.84, 9.416, 5.791], [8.157, 5.403, 7.58], [1.144, 0.239, 6.037], [3.814, 4.537, 5.778], [5.908, 8.842, 10.484], [6.585, 0.876, 9.916], [5.002, 1.686, 6.313], [2.759, 5.348, 6.74], [5.724, 2.92, 5.567], [7.894, 8.1, 14.314], [4.116, 10.396, 9.472], [8.532, 7.972, 15.814], [5.839, 9.256, 13.03], [5.028, 6.913, 12.229], [7.448, 3.324, 9.088], [8.884, 5.186, 11.511], [1.737, 1.59, 8.159], [7.776, 9.245, 16.509], [8.158, 5.497, 5.952], [0.932, 2.723, 5.839], [3.029, 6.828, 6.159], [9.202, 5.062, 9.927], [9.784, 8.135, 11.794], [9.995, 9.21, 8.843], [10.063, 8.432, 10.236], [2.253, 3.019, 13.633], [6.322, 9.556, 6.357], [4.019, 7.942, 6.775], [8.679, 4.283, 8.63], [5.344, 5.648, 10.069], [9.789, 6.493, 12.039], [1.177, 5.092, 6.639], [6.14, 9.698, 7.974], [0.122, 8.522, 5.794], [1.68, 4.442, 14.092], [4.744, 5.787, 8.637], [5.435, 4.437, 6.021], [9.903, 0.354, 8.892], [5.06, 8.439, 11.799], [5.652, 0.36, 5.696], [0.051, 3.935, 6.417], [1.025, 2.228, 12.877], [9.838, 3.474, 7.812], [5.102, 2.892, 10.374], [8.956, 8.503, 7.83], [1.654, 0.204, 10.396], [3.172, 10.421, 10.781], [6.168, 2.337, 9.244], [4.578, 7.365, 8.211], [5.369, 8.294, 5.943], [9.338, 4.465, 5.463], [7.48, 9.19, 13.214], [8.583, 6.984, 5.552], [2.973, 9.179, 6.684], [0.226, 2.409, 10.329], [1.333, 9.26, 6.641], [5.412, 1.902, 7.858], [3.804, 1.008, 11.812], [9.041, 8.372, 6.208], [7.854, 0.262, 13.527], [1.845, 1.586, 6.54], [7.355, 5.437, 11.902], [5.596, 4.886, 7.584], [4.608, 2.428, 11.846], [5.715, 10.068, 9.443], [3.397, 1.702, 6.13], [2.738, 2.008, 14.82], [3.217, 5.222, 8.323], [0.969, 8.95, 8.198], [6.674, 5.241, 5.323], [6.414, 7.802, 23.251], [3.893, 9.598, 19.96], [10.37, 6.063, 23.624], [3.945, 6.048, 20.027], [8.055, 9.777, 18.398], [6.857, 1.118, 18.415], [2.312, 9.559, 23.671], [5.117, 9.551, 23.621], [2.631, 4.304, 21.848], [10.411, 4.315, 21.661], [6.347, 9.325, 19.373], [5.898, 2.146, 12.819], [2.313, 6.053, 23.665], [7.886, 0.805, 21.86], [6.412, 0.802, 23.247], [7.558, 9.556, 23.677], [0.196, 4.28, 19.533], [10.417, 0.806, 21.664], [3.797, 7.807, 17.959], [10.363, 2.566, 23.615], [2.636, 0.804, 21.856], [8.89, 7.83, 18.401], [5.167, 7.796, 21.662], [7.889, 7.809, 21.866], [2.51, 9.579, 18.064], [3.96, 4.404, 17.937], [9.407, 4.375, 17.914], [5.16, 4.301, 21.655], [2.306, 2.558, 23.666], [4.29, 2.556, 19.838], [5.232, 0.642, 19.492], [9.263, 9.674, 20.063], [2.724, 2.597, 18.321], [10.419, 7.82, 21.671], [1.195, 7.919, 17.895], [7.883, 4.31, 21.854], [3.751, 6.053, 22.138], [7.554, 2.555, 23.666], [9.001, 6.059, 22.15], [1.163, 4.308, 23.244], [2.478, 6.044, 17.835], [5.166, 0.798, 21.66], [1.231, 6.064, 19.514], [5.116, 6.047, 23.616], [4.985, 7.8, 19.561], [9.419, 0.75, 17.973], [0.043, 7.826, 19.573], [8.083, 5.894, 18.302], [5.112, 2.554, 23.613], [8.076, 6.482, 16.347], [1.232, 9.583, 19.688], [1.169, 7.809, 23.254], [1.163, 0.808, 23.249], [1.938, 6.535, 16.022], [3.752, 9.554, 22.143], [7.559, 6.052, 23.675], [8.996, 2.559, 22.141], [6.911, 4.001, 18.496], [10.368, 9.567, 23.635], [3.747, 2.555, 22.136], [1.491, 4.124, 17.826], [8.429, 2.543, 15.974], [6.33, 6.35, 19.169], [8.284, 2.548, 17.86], [9.342, 2.569, 19.901], [6.409, 4.303, 23.243], [0.204, 0.868, 19.568], [9.005, 9.559, 22.155], [2.637, 7.807, 21.859], [5.226, 4.496, 19.471], [1.47, 2.596, 19.885], [9.243, 5.939, 20.022], [9.667, 4.575, 14.948], [2.319, 6.769, 13.286], [0.324, 8.761, 12.826], [7.106, 1.384, 12.956], [4.571, 0.35, 15.156], [10.14, 8.113, 15.715], [4.035, 0.746, 17.866], [0.228, 0.258, 14.698], [1.153, 7.945, 16.271], [5.987, 5.907, 11.394], [8.25, 8.72, 11.903], [3.515, 9.023, 11.636], [3.552, 3.403, 12.596], [2.162, 9.367, 16.072], [1.542, 0.974, 17.93], [0.102, 2.845, 11.765]]}, "structure_after_r2SCAN": {"cell_angstrom": [10.5, 10.5, 29.0], "elements": "O Si O O O O O O Si Si O O O Si O O O Si O O Si O O O Si Si O Si Si Si Si O O O O O O Si Si O Si O Si O O O O O Si Si O O O Si O O O Si O O Si O Si O O Si Si O O O O O Hf O O O Hf O O O O O O O O O Hf O Hf O O O O O O O Hf O O O O O Hf O Hf O O O Hf O Hf Hf Hf O O O Hf O Hf Hf O O O Hf Hf O Hf O Hf O O Hf O O O Hf O Hf Hf Hf O Hf O O Ra Ra O Be Ra O O Ra Be Be O O O O O Be", "tags": "1100001100011111010100011011000110001000100101011100010010010101011010002121112222112222121221221112211112122222121211112112212221221111121221111111111111111111", "positions_angstrom": [[9.442, 3.963, 12.243], [0.714, 1.251, 9.413], [7.84, 9.416, 5.791], [8.157, 5.403, 7.58], [1.144, 0.239, 6.037], [3.814, 4.537, 5.778], [5.893, 8.869, 10.439], [6.582, 0.91, 9.917], [5.002, 1.686, 6.313], [2.759, 5.348, 6.74], [5.724, 2.92, 5.567], [7.808, 8.458, 14.292], [4.118, 10.484, 9.484], [8.386, 8.419, 15.808], [5.827, 9.518, 12.938], [5.065, 7.066, 12.264], [7.448, 3.324, 9.088], [8.818, 5.262, 11.483], [1.737, 1.59, 8.159], [7.555, 9.667, 16.481], [8.158, 5.497, 5.952], [0.932, 2.723, 5.839], [3.029, 6.828, 6.159], [9.186, 5.111, 9.91], [9.74, 8.219, 11.791], [9.995, 9.21, 8.843], [10.054, 8.419, 10.225], [2.225, 3.264, 13.568], [6.322, 9.556, 6.357], [4.019, 7.942, 6.775], [8.679, 4.283, 8.63], [5.273, 5.679, 10.098], [9.683, 6.578, 12.066], [1.177, 5.092, 6.639], [6.14, 9.698, 7.974], [0.122, 8.522, 5.794], [1.645, 4.669, 14.059], [4.744, 5.787, 8.637], [5.435, 4.437, 6.021], [9.903, 0.354, 8.892], [5.072, 8.577, 11.791], [5.652, 0.36, 5.696], [0.051, 3.935, 6.417], [1.043, 2.469, 12.77], [9.838, 3.474, 7.812], [5.077, 2.946, 10.328], [8.956, 8.503, 7.83], [1.644, 0.271, 10.408], [3.172, 10.534, 10.791], [6.156, 2.358, 9.238], [4.578, 7.365, 8.211], [5.369, 8.294, 5.943], [9.338, 4.465, 5.463], [7.464, 9.491, 13.122], [8.583, 6.984, 5.552], [2.973, 9.179, 6.684], [0.173, 2.461, 10.282], [1.333, 9.26, 6.641], [5.412, 1.902, 7.858], [3.752, 1.157, 11.821], [9.041, 8.372, 6.208], [7.865, 0.553, 13.42], [1.845, 1.586, 6.54], [7.29, 5.511, 11.849], [5.596, 4.886, 7.584], [4.549, 2.588, 11.817], [5.706, 10.115, 9.426], [3.397, 1.702, 6.13], [2.708, 2.284, 14.768], [3.217, 5.222, 8.323], [0.969, 8.95, 8.198], [6.674, 5.241, 5.323], [6.279, 8.3, 23.192], [3.736, 10.076, 19.927], [10.235, 6.562, 23.565], [3.795, 6.545, 19.994], [7.894, 10.275, 18.33], [6.718, 1.613, 18.412], [2.177, 10.058, 23.612], [4.982, 10.049, 23.561], [2.496, 4.802, 21.788], [10.276, 4.814, 21.602], [6.177, 9.81, 19.285], [5.812, 2.354, 12.836], [2.178, 6.552, 23.606], [7.752, 1.304, 21.801], [6.278, 1.301, 23.188], [7.424, 10.054, 23.618], [0.052, 4.758, 19.461], [10.282, 1.305, 21.605], [3.651, 8.272, 17.892], [10.228, 3.065, 23.556], [2.502, 1.303, 21.797], [8.741, 8.32, 18.373], [5.032, 8.295, 21.603], [7.754, 8.308, 21.807], [2.355, 10.057, 17.952], [3.812, 4.907, 17.867], [9.26, 4.847, 17.868], [5.025, 4.8, 21.596], [2.172, 3.057, 23.607], [4.125, 3.043, 19.768], [5.068, 1.122, 19.412], [9.1, 10.181, 20.012], [2.573, 3.07, 18.218], [10.284, 8.319, 21.612], [1.058, 8.366, 17.841], [7.748, 4.809, 21.795], [3.616, 6.552, 22.079], [7.419, 3.054, 23.607], [8.866, 6.558, 22.091], [1.028, 4.806, 23.185], [2.303, 6.523, 17.735], [5.031, 1.296, 21.6], [1.076, 6.535, 19.456], [4.981, 6.545, 23.557], [4.826, 8.29, 19.487], [9.26, 1.25, 17.915], [-0.101, 8.309, 19.5], [7.926, 6.359, 18.259], [4.977, 3.053, 23.554], [7.937, 6.932, 16.343], [1.069, 10.066, 19.599], [1.034, 8.308, 23.195], [1.028, 1.306, 23.19], [1.727, 6.962, 15.938], [3.617, 10.053, 22.084], [7.424, 6.551, 23.616], [8.862, 3.058, 22.082], [6.758, 4.494, 18.468], [10.234, 10.066, 23.576], [3.612, 3.054, 22.077], [1.337, 4.596, 17.754], [8.196, 3.067, 15.923], [6.154, 6.838, 19.084], [8.115, 3.04, 17.785], [9.204, 3.059, 19.877], [6.274, 4.802, 23.184], [0.052, 1.353, 19.49], [8.87, 10.058, 22.096], [2.502, 8.305, 21.8], [5.06, 4.997, 19.388], [1.332, 3.081, 19.804], [9.092, 6.425, 19.979], [9.663, 5.074, 14.88], [2.292, 6.908, 13.09], [0.304, 8.827, 12.802], [7.092, 1.707, 12.951], [4.539, 0.63, 15.032], [9.978, 8.617, 15.749], [3.903, 1.178, 17.791], [0.185, 0.56, 14.467], [1.0, 8.398, 16.2], [5.931, 6.024, 11.398], [8.253, 8.924, 11.861], [3.519, 9.147, 11.658], [3.505, 3.62, 12.505], [2.026, 9.758, 16.012], [1.394, 1.452, 17.864], [0.066, 2.995, 11.692]]}, "run_times": ["melt and quench of 2 cells with the learned potential PET-MAD, 64 runs (160 atoms): 2,158 to 6,108 s each on 4 vCPUs (AMD EPYC, Intel Xeon).", "r²SCAN relaxation, 128 runs (160 atoms): 242 to 1,417 s each on 16 vCPUs (AMD EPYC, Intel Xeon).", "HSE06 single point, 4 runs (160 atoms): 644 to 973 s each on 16 vCPUs (AMD EPYC, Intel Xeon)."]}